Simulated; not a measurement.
{"material": "amorphous Si₇₃B₂₇ oxide", "nominal_atomic_percent": {"B": 9.42, "O": 65.1, "Si": 25.48}, "how_its_cells_were_made": "The learned potential PET-MAD-S 1.6 cooled 6 melts of about 102 atoms (starting temperature 4200 to 4500 K) at 120 K/ps, with its pressure corrected to DFT's, to 45% of their starting temperature, and then to 300 K in a few ps. VASP, in r²SCAN+rVV10 without spin, then relaxed each glass's atoms and volume at 0 K. Springs kept the hot anions from pairing. So fast a quench leaves more disorder than a real glass has, and the composition may really crystallise or unmix.", "cell": "Number 6 of 6. One cell's values scatter about the glass's.", "atoms_in_the_cell": {"B": 10, "O": 67, "Si": 26}, "structure": {"method": "A learned potential's quench, last relaxed in r²SCAN+rVV10 by our DFT code.", "cubic_cell_side_angstrom": 11.512, "positions_angstrom": {"B": [[7.1, 5.87, 4.44], [0.9, 9.48, 2.24], [1.6, 9.32, 6.72], [9.04, 1.61, 9.48], [3.15, 5.05, 10.18], [7.51, 8.96, 1.05], [2.44, 3.72, 0.56], [6.31, 9.21, 4.9], [2.17, 0.74, 10.49], [6.16, 2.56, 1.83]], "O": [[0.56, 2.75, 9.09], [3.91, 8.27, 11.38], [6.04, 6.53, 0.21], [2.81, 3.04, 1.69], [0.37, 10.31, 1.3], [0.9, 0.28, 10.74], [7.75, 6.8, 9.76], [9.78, 9.89, 8.08], [6.07, 5.96, 3.56], [1.3, 3.41, 4.41], [8.73, 1.06, 1.25], [2.27, 10.16, 7.56], [9.95, 11.44, 5.96], [9.4, 11.25, 3.42], [8.04, 1.46, 4.92], [5.09, 1.86, 1.34], [9.46, 7.09, 5.81], [8.24, 10.04, 1.4], [1.51, 9.27, 10.68], [3.1, 0.57, 2.61], [4.23, 5.63, 9.57], [1.77, 5.63, 5.84], [6.14, 8.98, 1.07], [8.59, 5.38, 0.19], [7.8, 9.39, 9.73], [3.03, 1.06, 11.5], [10.31, 6.99, 3.35], [9.84, 3.43, 1.04], [1.93, 4.96, 9.55], [5.4, 1.12, 5.08], [6.92, 6.43, 5.7], [6.86, 0.15, 3.0], [4.37, 0.12, 7.31], [8.22, 7.86, 0.66], [10.85, 5.01, 4.99], [10.81, 4.72, 10.37], [2.18, 8.24, 6.14], [8.33, 5.4, 4.08], [9.68, 2.07, 8.36], [3.67, 6.73, 4.54], [1.37, 0.81, 4.66], [0.04, 0.29, 8.0], [6.36, 2.68, 3.19], [1.58, 10.0, 3.31], [3.46, 10.85, 4.91], [3.34, 4.56, 11.45], [3.82, 10.19, 9.62], [5.55, 7.87, 8.87], [4.36, 7.25, 2.12], [2.92, 7.81, 9.05], [10.55, 1.92, 4.31], [7.1, 3.05, 0.97], [1.14, 5.79, 3.24], [2.61, 0.84, 9.18], [5.46, 8.57, 4.06], [0.3, 9.61, 6.43], [5.89, 10.18, 5.74], [10.4, 10.0, 10.61], [0.78, 8.12, 2.07], [4.0, 6.54, 7.08], [11.09, 5.89, 1.12], [7.63, 8.82, 4.97], [1.22, 3.44, 0.02], [7.74, 8.16, 7.5], [8.68, 2.47, 10.46], [0.23, 2.41, 6.55], [8.75, 0.29, 9.65]], "Si": [[3.01, 8.91, 10.22], [0.93, 4.97, 4.63], [0.72, 3.99, 10.08], [0.37, 10.33, 11.19], [0.09, 6.72, 2.41], [7.62, 6.6, 11.35], [8.57, 2.51, 0.57], [7.17, 8.08, 8.97], [9.74, 6.09, 4.56], [9.49, 0.76, 4.67], [5.11, 7.74, 0.79], [2.89, 6.81, 5.93], [8.29, 11.38, 2.24], [10.79, 10.68, 7.1], [3.27, 11.11, 8.38], [3.5, 1.6, 1.44], [0.5, 2.13, 4.97], [7.97, 7.64, 6.03], [4.74, 11.32, 5.76], [9.19, 10.26, 9.54], [2.35, 11.33, 3.83], [4.91, 7.11, 3.61], [6.65, 1.37, 4.09], [4.22, 6.95, 8.62], [10.11, 4.87, 0.32], [11.26, 1.89, 7.99]]}}, "density": {"method": "The volume that VASP's r²SCAN+rVV10 gave after the learned potential's quench.", "known_error": "It was 4% from the measured density (root mean square) in 45 oxide glasses and dense films.", "g_per_cm3": 2.08}, "thermal_conductivity": {"method": "Calculated by the harmonic theory of Allen and Feldman, in r²SCAN+rVV10 without spin, by our plane-wave PAW DFT code. That relaxed the cell's atoms again at its volume, to 0.003 eV/Å, and found its force constants by perturbation theory, at 500 eV and Γ. They were interpolated to 4×4×4 wavevectors, with the long-ranged forces of the Born charges. A mode's diffusivity sums its couplings to the others by the heat flux, and we gave that sum's delta function a Gaussian's standard deviation of 1.6 meV, which is four spacings of the lower half of the modes. The modes have Bose–Einstein statistics, and the structure is frozen at every temperature. Anharmonicity, the long free paths of sound waves, any electrons' heat and a film's interfaces are left out.", "known_error": "It usually reads low, and it failed its check on films. For about 55 bulk oxide glasses at room temperature, it gave a median 0.8 of the measured value, and 0.65 to 1.1 for eight in ten. About a quarter of those were measured as diffusivities, which we multiplied by our own heat capacities. For 19 oxide and nitride films the median was 0.8 too, but that range was 0.5 to 1.6, and it predicted the changes between one laboratory's films no better than assuming none. In–Zn and In–Ga–Zn oxides read 0.45 to 0.75, and no oxide of Hf or Zr could be checked. Other temperatures are nearly unchecked, and the cold values can be much lower still, as Si₃N₄'s was at 100 K.", "at_300_k_w_per_m_k": 0.789, "along_x_y_and_z_at_300_k_w_per_m_k": [0.885, 0.574, 0.906], "by_temperature_w_per_m_k": {"100 K": 0.401, "150 K": 0.549, "200 K": 0.653, "250 K": 0.73, "300 K": 0.789, "400 K": 0.872, "500 K": 0.925, "600 K": 0.962}}, "dielectric_response": {"method": "Perturbation theory in r²SCAN+rVV10 by our DFT code, on a shifted 2×2×2 mesh, with the ions' part from the harmonic modes at Γ. One soft mode can dominate that part in a cell.", "known_error": "These weren't themselves checked against measurements. In 356 oxide cells both constants were a median 2% above those of a method in VASP, whose static constant erred by about 25% against measured oxides. That one was 1.6 to 1.8 times too high for five of nine films with much La or Zr, and only 0.4 to 0.6 of the four highest measured constants, those of Nb₂O₅, SrTa₂O₆, LaLuO₃ and a bismuth borate.", "electronic_dielectric_constant": 2.1, "static_dielectric_constant": 3.53, "mean_born_charges_e": {"B": 2.17, "O": -1.57, "Si": 3.2}}, "run_times": ["r²SCAN+rVV10 relaxation, perturbation theory with a field and Allen–Feldman sums in our DFT code (103 atoms): 450 s on 16 vCPUs (AMD EPYC)."]}